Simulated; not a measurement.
{"formula": "MoS2", "space_group": "R3m", "property": "a dopant's or impurity's charge states, levels and formation energy", "of": {"defect": "Be on Mo's site"}, "series": ["Guests on Mo's site in MoS2 (R3m)", "Be on Mo's site in different crystals"], "results": {"r²SCAN+rVV10": {"method": {"name": "r²SCAN+rVV10 supercell at one k-point, searched from several starting structures in PBEsol, corrected for its size, and set against HSE06's band edges, with the energies of the states that are stable or nearly so from a larger supercell of 96 atoms at four k-points", "program": "VASP 6.6.1 for the supercells and the alignment of the band edges, and our DFT code for the host's permittivities, gap in HSE06 and competing phases, with our own scripts for the search, the relaxations and the size correction", "known_error": "As it's run here, against 16 measured levels of s and p elements on a site (12 in Si or Ge), this method was 0.09 eV off on average, or 7% of the gap (34% at worst), where guessing mid-gap is 31% off. That passed our mark. It gave no value for 2 more. The tests of the method as it's run here weren't blind: the calculation, and our rules for which values count, were refined after results on those cases had been seen, though nothing was fitted to them. Formation energies were checked only for 8 interstitial 3d metals in Si, and were 0.43 eV (16%) from measured ones on average, and mostly too low.", "formation_energies": "They are VASP's, all lowered by 0.02 eV, which is our DFT code's difference from it on single points at a charge of −1, each with its own elements. That is because VASP's PAW files here are lighter."}, "values": {"host_band_gap_in_HSE06_eV": 1.43, "stable_charges": [1, 0, -1, -2, -3], "transition_levels": [{"charges": "+1/0", "above_valence_band_eV": 0.01, "below_conduction_band_eV": 1.42}, {"charges": "0/-1", "above_valence_band_eV": 0.4, "below_conduction_band_eV": 1.03}, {"charges": "-1/-2", "above_valence_band_eV": 0.81, "below_conduction_band_eV": 0.62}, {"charges": "-2/-3", "above_valence_band_eV": 1.26, "below_conduction_band_eV": 0.17}], "formation_energy_with_fermi_level_at_valence_band_top_eV": {"+2": 4.72, "+1": 4.22, "0": 4.23, "-1": 4.63, "-2": 5.43, "-3": 6.69, "-4": 8.41}, "formation_energy_with_fermi_level_in_mid_gap_eV": 3.91, "growth_for_these_energies": {"favours_the_defect": "most", "chemical_potentials_from_elements_at_0_K_eV": {"Be": -2.47, "Mo": -2.97}, "in_equilibrium_with": ["elemental S", "solid BeS from the Materials Project"]}, "unpaired_electrons": {"+1": 1, "0": 2, "-1": null, "-2": null, "-3": 1}, "capture_of_a_carrier": {"charge_before": -2, "captures": "hole", "zero_phonon_line_eV": 0.81, "relaxation_energy_eV": 0.07, "mean_phonon_energy_meV": null, "huang_rhys_factor": null, "classical_barrier_to_nonradiative_capture_eV": null, "emission_peak_if_radiative_eV": 0.74, "emission_width_at_300_K_eV": 0.14}}, "bader_charges": {"method": "Bader's partition of r²SCAN+rVV10's density in our DFT code, on VASP's structures and spins, in units of e. They are usually much smaller than formal charges.", "by_the_cell's_charge": {"+1": {"guest": 1.68, "atom_that_it_replaces": 1.33, "nearest_neighbours": [{"element": "S", "count": 3, "mean_charge": -0.98, "in_the_perfect_crystal": -0.66}]}, "0": {"guest": 1.67, "atom_that_it_replaces": 1.33, "nearest_neighbours": [{"element": "S", "count": 4, "mean_charge": -0.9, "in_the_perfect_crystal": -0.66}]}, "−1": {"guest": 1.67, "atom_that_it_replaces": 1.33, "nearest_neighbours": [{"element": "S", "count": 4, "mean_charge": -0.93, "in_the_perfect_crystal": -0.66}]}, "−2": {"guest": 1.67, "atom_that_it_replaces": 1.33, "nearest_neighbours": [{"element": "S", "count": 4, "mean_charge": -0.95, "in_the_perfect_crystal": -0.66}]}, "−3": {"guest": 1.67, "atom_that_it_replaces": 1.33, "nearest_neighbours": [{"element": "S", "count": 4, "mean_charge": -0.97, "in_the_perfect_crystal": -0.66}]}}}, "second_code": {"method": "Our DFT code repeated the stable states in r²SCAN+rVV10 as single points on VASP's structures and spins, with its own PAW files and its own energies of the elements. It then searched each for a lower electronic state, with the spin free and the atoms held. The structures, the band edges, any change in a larger supercell and any hydrogen-like estimate are taken from the first calculation, so those aren't checked.", "levels_above_valence_band": {"(+1/0)": {"VASP_eV": 0.01, "dft_eV": -0.01, "difference_as_percent_of_the_gap": -0.8}, "(0/−1)": {"VASP_eV": 0.4, "dft_eV": 0.39, "difference_as_percent_of_the_gap": -0.8}, "(−1/−2)": {"VASP_eV": 0.81, "dft_eV": 0.79, "difference_as_percent_of_the_gap": -1.5}, "(−2/−3)": {"VASP_eV": 1.26, "dft_eV": 1.22, "difference_as_percent_of_the_gap": -2.2}}, "formation_energy_from_the_elements_in_mid_gap": {"VASP_eV": 4.43, "dft_eV": 4.42, "difference_as_percent": -0.4}, "search_by_charge": {"+1": "It found no state more than 0.05 eV lower.", "0": "It found no state more than 0.05 eV lower.", "−1": "It found no state more than 0.05 eV lower.", "−2": "It found no state more than 0.05 eV lower.", "−3": "It found no state more than 0.05 eV lower."}}, "g0w0": {"method": "Our DFT code ran G₀W₀ from r²SCAN, without spin–orbit coupling, on the host's own cell, with a k-mesh of 9×9×4, and on the defect's closed shells, with the supercell's 48 sites and one k-point. A closed shell's quasiparticle gives the level with the atoms held, and our own code corrects that for the cell's size, taking its charge as a point. It also adds the change that treating the layers as dielectric slabs makes to r²SCAN+rVV10's level in that cell. VASP's energy of the relaxation that follows is added where an electron leaves, and subtracted where one arrives. A level that takes several electrons at once is the mean of its steps. These levels weren't converged in the cell's size or checked against measurements, and a d or f level can depend strongly on the functional from which G₀W₀ starts.", "host's_gap_eV": 1.37, "levels": {"(−1/−2)": {"r²SCAN+rVV10's_level_as_percent_of_HSE06's_gap": 57, "doubt": "Our DFT code warned of this quasiparticle, or it mixes several of r²SCAN's orbitals.", "G₀W₀'s_level_above_its_valence_band_eV": 0.78, "as_percent_of_its_gap": 57, "steps": [{"from_charge": -2, "to_charge": -1, "G₀W₀'s_level_with_the_atoms_held_eV": 0.68, "r²SCAN+rVV10's_relaxation_energy_eV": 0.07, "change_in_a_larger_supercell_eV": 0.03}]}, "(−2/−3)": {"r²SCAN+rVV10's_level_as_percent_of_HSE06's_gap": 88, "G₀W₀'s_level_above_its_valence_band_eV": 1.32, "as_percent_of_its_gap": 96, "steps": [{"from_charge": -2, "to_charge": -3, "G₀W₀'s_level_with_the_atoms_held_eV": 1.34, "r²SCAN+rVV10's_relaxation_energy_eV": 0.06, "change_in_a_larger_supercell_eV": 0.04}]}}}}, "HSE06": {"method": {"name": "HSE06 supercell at one k-point, with the atoms relaxed from where r²SCAN+rVV10 left them after a search in PBEsol, and also from where the other hybrid did, and corrected for its size, with r²SCAN+rVV10's changes of energy in a larger supercell of 96 atoms at four k-points", "program": "Our DFT code, after the semilocal runs in VASP 6.6.1, with our own scripts for the search, the relaxations and the size correction", "known_error": "As it's run here, against 18 measured levels of s and p elements on a site (13 in Si or Ge), this method was 0.08 eV off on average, or 9% of the gap (36% at worst), and mostly too high, where guessing mid-gap is 32% off. That passed our mark. The tests of the method as it's run here weren't blind: the calculation, and our rules for which values count, were refined after results on those cases had been seen, though nothing was fitted to them."}, "values": {"host_band_gap_eV": 1.3, "stable_charges": [0, -1, -2, -3], "transition_levels": [{"charges": "0/-1", "above_valence_band_eV": 0.26, "below_conduction_band_eV": 1.03}, {"charges": "-1/-2", "above_valence_band_eV": 0.62, "below_conduction_band_eV": 0.68}, {"charges": "-2/-3", "above_valence_band_eV": 1.1, "below_conduction_band_eV": 0.2}], "capture_of_a_carrier": {"check_of_the_relaxation_energy": {"method": "r²SCAN+rVV10 in VASP, on its own structures, corrected for each cell's size", "in_the_first_supercell_at_one_k_point_eV": 0.06, "in_96_atoms_with_four_k_points_eV": 0.04}, "charge_before": -1, "captures": "electron", "zero_phonon_line_eV": 0.68, "relaxation_energy_eV": 0.05, "mean_phonon_energy_meV": null, "huang_rhys_factor": null, "classical_barrier_to_nonradiative_capture_eV": null, "emission_peak_if_radiative_eV": 0.63, "emission_width_at_300_K_eV": 0.12}}}, "DD-RSH-CAM": {"method": {"name": "DD-RSH-CAM supercell at one k-point, with the atoms relaxed from where r²SCAN+rVV10 left them after a search in PBEsol, and also from where the other hybrid did, and corrected for its size, with r²SCAN+rVV10's changes of energy in a larger supercell of 96 atoms at four k-points", "program": "Our DFT code, after the semilocal runs in VASP 6.6.1, with our own scripts for the search, the relaxations and the size correction", "known_error": "As it's run here, against 16 measured levels of s and p elements on a site (13 in Si or Ge), this method was 0.10 eV off on average, or 10% of the gap (42% at worst), and mostly too high, where guessing mid-gap is 31% off. That passed our mark. It gave no value for 2 more. The tests of the method as it's run here weren't blind: the calculation, and our rules for which values count, were refined after results on those cases had been seen, though nothing was fitted to them."}, "values": {"host_band_gap_eV": 1.32, "stable_charges": [0, -1, -2, -3], "transition_levels": [{"charges": "0/-1", "above_valence_band_eV": 0.27, "below_conduction_band_eV": 1.05}, {"charges": "-1/-2", "above_valence_band_eV": 0.64, "below_conduction_band_eV": 0.68}, {"charges": "-2/-3", "above_valence_band_eV": 1.11, "below_conduction_band_eV": 0.21}], "capture_of_a_carrier": {"check_of_the_relaxation_energy": {"method": "r²SCAN+rVV10 in VASP, on its own structures, corrected for each cell's size", "in_the_first_supercell_at_one_k_point_eV": 0.06, "in_96_atoms_with_four_k_points_eV": 0.04}, "charge_before": -1, "captures": "electron", "zero_phonon_line_eV": 0.68, "relaxation_energy_eV": 0.05, "mean_phonon_energy_meV": null, "huang_rhys_factor": null, "classical_barrier_to_nonradiative_capture_eV": null, "emission_peak_if_radiative_eV": 0.64, "emission_width_at_300_K_eV": 0.12}}}}, "formation_energy_from_the_elements_in_mid_gap": {"about": "The guest comes from its element at 0 K, and any atom that it replaces returns to its own, so no compound limits their chemical potentials. The Fermi level is in the middle of HSE06's gap, and each method has its own lowest charge there. The elements have r²SCAN's structures and magnetic orders in each method, but for weak moments and moves worth under 0.05 eV, and any change that r²SCAN found in a larger supercell is added in each. Unless it's noted otherwise, the r²SCAN and rev-vdW-DF2 values are VASP's, shifted by our DFT code's difference from it on single points in r²SCAN. The HSE06 value comes from the same code and supercells as its levels, with no dispersion forces. The rev-vdW-DF2 value comes from single points in VASP on r²SCAN's structures and spins, at each charge within 0.5 eV of the lowest in r²SCAN. HSE06's and rev-vdW-DF2's formation energies haven't been checked against measurements. The charge in mid-gap is −1 in r²SCAN+rVV10, −2 in HSE06, −1 in rev-vdW-DF2. HSE06's value rests on elemental Mo, and a hybrid is poorly suited to a metal with partly filled d bands.", "r²SCAN+rVV10": {"program": "VASP, shifted towards our DFT code", "charge": -1, "energy_eV": 4.42}, "HSE06": {"program": "our DFT code", "charge": -2, "energy_eV": 4.6, "by_charge_with_fermi_level_at_valence_band_top_eV": {"0": 5.02, "−1": 5.28, "−2": 5.9, "−3": 7.0}}, "rev-vdW-DF2": {"program": "VASP, shifted towards our DFT code", "charge": -1, "energy_eV": 4.21}, "agreement": {"on_the_sign": "they agree", "spread_eV": 0.39, "spread_as_percent_of_the_mean_size": 9}}, "explaining_quantities": {"about": "These are for the first supercell, and the charges that came out stable, except those whose energy is only an estimate. Each functional relaxes from the last one's structure, and stops once it's predicted to gain under 8 meV more (16 in r²SCAN, after its first step), so distances may be a few hundredths of an Å off its own minimum, or still the last one's. One k-point can split bonds that should be equal, by as much as 6% for a soft centre in a narrow gap, and so a splitting of that size doesn't show a real distortion. A guest's move off its site may be false too. Orbitals are Kohn–Sham ones at the supercell's one k-point, which misses the band edges, and count from that functional's own valence-band top with no correction for the cell's charge, so they aren't transition levels. The nearest atoms needn't all be bonded.", "host_band_edges_on_r²SCAN+rVV10's_structure_with_the_mean_potentials_aligned": {"r²SCAN+rVV10": {"valence_band_top_eV": 0.0, "conduction_band_bottom_eV": 1.03}, "HSE06": {"valence_band_top_eV": -0.29, "conduction_band_bottom_eV": 1.14}}, "host_static_permittivity_in_r²SCAN_principal_values": [5.9, 14.9, 14.9], "r²SCAN+rVV10": {"moments_and_shares": "within VASP's atomic spheres", "nearest_atoms_of_the_replaced_atom_Å": {"S": [2.4, 2.4, 2.4, 2.4, 2.4, 2.4]}, "by_charge": {"+1": {"no_atom_moved_in_this_functional": true, "nearest_atoms_Å": {"S": [2.02, 2.02, 2.03, 3.21, 3.22, 3.3]}, "guest_off_its_site_Å": 1.34, "largest_move_of_a_host_atom_Å": 0.23, "the_cell's_moment_μB": 1, "moment_on_the_guest_μB": 0.0, "highest_filled_orbital": {"eV": -0.46, "percent_on_the_guest": 0}, "lowest_empty_orbital": {"eV": -0.06, "percent_on_the_guest": 0}}, "0": {"no_atom_moved_in_this_functional": true, "nearest_atoms_Å": {"S": [2.05, 2.11, 2.12, 2.21], "Mo": [3.03, 3.04]}, "guest_off_its_site_Å": 0.85, "largest_move_of_a_host_atom_Å": 0.62, "the_cell's_moment_μB": 2, "moment_on_the_guest_μB": 0.01, "highest_filled_orbital": {"eV": -0.41, "percent_on_the_guest": 1}, "lowest_empty_orbital": {"eV": 0.01, "percent_on_the_guest": 0}}, "-1": {"is_settled": false, "no_atom_moved_in_this_functional": true, "nearest_atoms_Å": {"S": [2.05, 2.11, 2.13, 2.21], "Mo": [3.03, 3.04]}, "guest_off_its_site_Å": 0.83, "largest_move_of_a_host_atom_Å": 0.62, "the_cell's_moment_μB": 1, "moment_on_the_guest_μB": 0.01, "highest_filled_orbital": {"eV": -0.18, "percent_on_the_guest": 1}, "lowest_empty_orbital": {"eV": 0.11, "percent_on_the_guest": 1}}, "-2": {"is_settled": false, "no_atom_moved_in_this_functional": true, "nearest_atoms_Å": {"S": [2.05, 2.1, 2.11, 2.13], "Mo": [3.05, 3.05]}, "guest_off_its_site_Å": 0.85, "largest_move_of_a_host_atom_Å": 0.75, "the_cell's_moment_μB": 0, "highest_filled_orbital": {"eV": -0.11, "percent_on_the_guest": 0}, "lowest_empty_orbital": {"eV": 0.28, "percent_on_the_guest": 1}}, "-3": {"no_atom_moved_in_this_functional": true, "nearest_atoms_Å": {"S": [2.06, 2.11, 2.14, 2.15], "Mo": [3.01, 3.04]}, "guest_off_its_site_Å": 0.72, "largest_move_of_a_host_atom_Å": 0.58, "the_cell's_moment_μB": 1, "moment_on_the_guest_μB": 0.01, "highest_filled_orbital": {"eV": 0.12, "percent_on_the_guest": 1}, "lowest_empty_orbital": {"eV": 0.49, "percent_on_the_guest": 1}}}}, "HSE06": {"moments_and_shares": "Hirshfeld's and Voronoi's, in our DFT code", "nearest_atoms_of_the_replaced_atom_Å": {"S": [2.39, 2.39, 2.39, 2.39, 2.39, 2.39]}, "by_charge": {"0": {"nearest_atoms_Å": {"S": [2.04, 2.11, 2.12, 2.2], "Mo": [3.04, 3.04]}, "guest_off_its_site_Å": 0.84, "largest_move_of_a_host_atom_Å": 0.62, "the_cell's_moment_μB": 2, "moment_on_the_guest_μB": 0.03, "highest_filled_orbital": {"eV": -0.55, "percent_on_the_guest": 3}, "lowest_empty_orbital": {"eV": 0.39, "percent_on_the_guest": 2}}, "-1": {"nearest_atoms_Å": {"S": [2.03, 2.1, 2.13, 2.19], "Mo": [3.04, 3.04]}, "guest_off_its_site_Å": 0.82, "largest_move_of_a_host_atom_Å": 0.62, "the_cell's_moment_μB": 1, "moment_on_the_guest_μB": 0.01, "highest_filled_orbital": {"eV": -0.25, "percent_on_the_guest": 2}, "lowest_empty_orbital": {"eV": 0.47, "percent_on_the_guest": 2}}, "-2": {"nearest_atoms_Å": {"S": [2.04, 2.1, 2.12, 2.13], "Mo": [3.03, 3.04]}, "guest_off_its_site_Å": 0.81, "largest_move_of_a_host_atom_Å": 0.66, "the_cell's_moment_μB": 0, "highest_filled_orbital": {"eV": -0.18, "percent_on_the_guest": 2}, "lowest_empty_orbital": {"eV": 0.73, "percent_on_the_guest": 2}}, "-3": {"nearest_atoms_Å": {"S": [2.04, 2.1, 2.12, 2.14], "Mo": [3.02, 3.04]}, "guest_off_its_site_Å": 0.72, "largest_move_of_a_host_atom_Å": 0.58, "the_cell's_moment_μB": 1, "moment_on_the_guest_μB": 0.01, "highest_filled_orbital": {"eV": 0.0, "percent_on_the_guest": 2}, "lowest_empty_orbital": {"eV": 0.89, "percent_on_the_guest": 2}}}}, "DD-RSH-CAM": {"moments_and_shares": "Hirshfeld's and Voronoi's, in our DFT code", "nearest_atoms_of_the_replaced_atom_Å": {"S": [2.39, 2.39, 2.39, 2.39, 2.39, 2.39]}, "by_charge": {"0": {"nearest_atoms_Å": {"S": [2.04, 2.11, 2.12, 2.2], "Mo": [3.04, 3.04]}, "guest_off_its_site_Å": 0.84, "largest_move_of_a_host_atom_Å": 0.62, "the_cell's_moment_μB": 2, "moment_on_the_guest_μB": 0.03, "highest_filled_orbital": {"eV": -0.53, "percent_on_the_guest": 3}, "lowest_empty_orbital": {"eV": 0.41, "percent_on_the_guest": 2}}, "-1": {"nearest_atoms_Å": {"S": [2.04, 2.1, 2.13, 2.19], "Mo": [3.04, 3.04]}, "guest_off_its_site_Å": 0.82, "largest_move_of_a_host_atom_Å": 0.62, "the_cell's_moment_μB": 1, "moment_on_the_guest_μB": 0.01, "highest_filled_orbital": {"eV": -0.23, "percent_on_the_guest": 2}, "lowest_empty_orbital": {"eV": 0.52, "percent_on_the_guest": 2}}, "-2": {"nearest_atoms_Å": {"S": [2.04, 2.1, 2.11, 2.13], "Mo": [3.04, 3.05]}, "guest_off_its_site_Å": 0.82, "largest_move_of_a_host_atom_Å": 0.68, "the_cell's_moment_μB": 0, "highest_filled_orbital": {"eV": -0.18, "percent_on_the_guest": 2}, "lowest_empty_orbital": {"eV": 0.73, "percent_on_the_guest": 2}}, "-3": {"no_atom_moved_in_this_functional": true, "nearest_atoms_Å": {"S": [2.05, 2.1, 2.12, 2.14], "Mo": [3.01, 3.04]}, "guest_off_its_site_Å": 0.72, "largest_move_of_a_host_atom_Å": 0.58, "the_cell's_moment_μB": 1, "moment_on_the_guest_μB": 0.01, "highest_filled_orbital": {"eV": -0.01, "percent_on_the_guest": 2}, "lowest_empty_orbital": {"eV": 0.89, "percent_on_the_guest": 2}}}}}, "structure": {"host": {"relaxed_in": "r²SCAN+rVV10", "relaxed_by": "our DFT code", "cell": {"a": 3.175, "c": 18.585}, "sites": [["Mo", "3a", 0, 0, 0], ["S", "3a", 0, 0, 0.2497], ["S", "3a", 0, 0, 0.417]], "starting_structure": "a measured one from the Crystallography Open Database"}, "defect_in_r²SCAN+rVV10": {"supercell_vectors_Å": [[6.351, -3.667, -6.195], [0.0, 7.333, -6.195], [6.351, 3.667, 6.195]], "the_16_nearest_atoms_from_the_guest_by_charge_Å": {"+1": [["S", -1.72, -0.98, 0.38], ["S", 1.73, -0.98, 0.39], ["S", 0.0, 2.01, 0.3], ["S", 1.51, -0.85, -2.71], ["S", -1.51, -0.85, -2.72], ["S", 0.0, 0.03, 3.3], ["Mo", 1.59, -2.75, -1.28], ["Mo", -1.59, -2.75, -1.29], ["S", 0.0, 1.94, -2.85], ["Mo", 3.19, -0.02, -1.33], ["Mo", -3.19, -0.02, -1.34], ["Mo", 1.57, 2.82, -1.35], ["Mo", -1.57, 2.82, -1.36], ["S", -3.15, 1.85, 0.19], ["S", 3.16, 1.85, 0.19], ["S", 0.0, -3.69, 0.25]], "0": [["S", 1.53, -0.89, 1.04], ["S", -1.82, -0.81, 0.7], ["S", -0.22, 1.99, 0.7], ["S", 0.99, -0.58, -1.89], ["Mo", 1.34, -2.63, -0.68], ["Mo", 2.96, 0.14, -0.68], ["S", -1.91, -0.86, -2.4], ["S", -0.21, 2.11, -2.4], ["Mo", -1.86, -2.66, -0.82], ["Mo", 1.36, 2.95, -0.81], ["Mo", -1.78, 2.93, -0.9], ["Mo", -3.43, 0.07, -0.92], ["S", 2.94, 2.01, 0.79], ["S", -0.27, -3.57, 0.79], ["S", -0.28, 0.16, 3.84], ["S", -3.35, 1.93, 0.64]], "-1, not settled": [["S", 1.51, -0.9, 1.05], ["S", -1.81, -0.81, 0.71], ["S", -0.22, 2.0, 0.71], ["S", 1.0, -0.59, -1.88], ["Mo", 2.95, 0.11, -0.67], ["Mo", 1.31, -2.66, -0.67], ["S", -1.89, -0.88, -2.37], ["S", -0.21, 2.12, -2.39], ["Mo", 1.37, 2.95, -0.8], ["Mo", -1.83, -2.69, -0.8], ["Mo", -3.42, 0.04, -0.89], ["Mo", -1.78, 2.94, -0.89], ["S", 2.93, 2.0, 0.8], ["S", -0.28, -3.6, 0.81], ["S", -0.27, 0.14, 3.85], ["S", -3.33, 1.91, 0.65]], "-2, not settled": [["S", 1.53, -0.88, 1.03], ["S", -1.81, -0.83, 0.69], ["S", 0.93, -0.53, -1.82], ["S", -0.19, 2.0, 0.7], ["Mo", 1.34, -2.65, -0.69], ["Mo", 2.97, 0.17, -0.69], ["S", -0.16, 2.11, -2.38], ["S", -1.9, -0.91, -2.4], ["Mo", -1.84, -2.7, -0.82], ["Mo", 1.41, 2.95, -0.81], ["Mo", -3.41, 0.05, -0.91], ["Mo", -1.75, 2.94, -0.9], ["S", 2.97, 2.01, 0.79], ["S", -0.26, -3.58, 0.78], ["S", -0.26, 0.15, 3.83], ["S", -3.31, 1.91, 0.63]], "-3": [["S", 1.5, -0.84, 1.13], ["S", -1.79, -0.78, 0.81], ["S", 1.02, -0.57, -1.79], ["S", -0.21, 1.98, 0.8], ["Mo", 1.36, -2.63, -0.56], ["Mo", 2.98, 0.17, -0.56], ["S", -1.89, -0.85, -2.26], ["S", -0.19, 2.12, -2.26], ["Mo", -1.85, -2.66, -0.68], ["Mo", 1.4, 2.97, -0.68], ["Mo", -3.43, 0.1, -0.75], ["Mo", -1.78, 2.97, -0.75], ["S", -0.27, -3.53, 0.91], ["S", 2.95, 2.03, 0.91], ["S", -3.34, 1.95, 0.8], ["S", -0.26, 0.18, 3.98]]}}}, "notes": {"on all the methods": ["Charges from +2 to −4 were calculated, in a supercell of 48 atoms whose images lie 9.6 Å apart. There, at one mean-value k-point, away from Γ, VASP relaxed 118 defect structures with PBEsol, and then, with r²SCAN+rVV10, the best at each charge that the defect held. A relaxation stops, often at its first step in the second functional, once it is predicted to gain under 4 meV more in the first or 8 meV in the second (16 after its first step), and that gain is counted. One that runs out of steps may have up to 50 meV left. The size correction (after Kumagai and Oba) uses a static permittivity of 5.9 to 14.9 by axis. That correction takes the crystal as uniform, and served for the search's comparisons of sites, structures and spins in PBEsol and r²SCAN+rVV10, and for relaxation energies. For the formation energies and levels it was then replaced, in each functional and supercell, by a like correction for a Gaussian charge in a stack of dielectric slabs, one for each layer, with 0.7 Å of vacuum between them and the same overall permittivities. That includes a dipole across the nearest gap between layers, whose size was matched to the far atoms' potentials. None of the tests against measurements used the slabs. Of the structures in PBEsol, 64 began from random distortions, at charges of +1, 0, −1, −2, −3 and −4. Where PBEsol left other forms near the best there, the lowest few were relaxed in r²SCAN+rVV10 too. Last, six in PBEsol began from the best structure of a nearby charge. That stage, with its finds carried to nearby charges, lowered the first supercell's own state by 0.17 eV at −2. Since the first supercell's size can decide between close structures, twelve more of them, at charges of +1, 0, −2, −3 and −4, were relaxed in r²SCAN+rVV10 in a larger one too. No clearly lower state came of that.", "Only the nearest neighbours are listed, so longer bonds may be left out.", "Every value leaves out spin–orbit coupling, which in r²SCAN+rVV10 narrows the host's gap by 0.03 eV (3%).", "The host was relaxed with its symmetry kept. On a coarser k-mesh that both codes took, VASP's gap with the supercell's PAW files differs from our DFT code's in HSE06 by +0.014 eV (+1.0%), and in DD-RSH-CAM by +0.005 eV (+0.4%).", "DD-RSH-CAM's share of exact exchange comes from the electronic permittivity in r²SCAN, and wasn't made self-consistent. Fitted to the screening in the random-phase approximation on r²SCAN's bands, its inverse range is 1.39 Å⁻¹.", "The search can still miss a lower structure. In 91 settled defects of a random sample, twelve further random starting structures at each charge that they held lowered the least energy at some Fermi level by over 0.1 eV in 11, in r²SCAN's first supercell. The median of those falls was 0.4 eV (17% of the gap), and the largest 1.9 eV. Counting unstable charges too, 27 of 424 states fell by over 0.1 eV. This record's values include no such further random structures.", "At a charge of −2, the stage with random starts replaced the search's earlier state, for a gain of under 0.5 eV. That earlier state may not have gone on to any larger supercell or hybrid, where it could be the lower. ", "To scale any error here, 0.1 eV is 7% of this crystal's gap in HSE06. The tests and other runs of ours that the methods' notes cite mostly used earlier builds of the programs."], "on r²SCAN+rVV10": ["Aligned by the mean electrostatic potential, HSE06's valence-band top lies 0.29 eV below r²SCAN+rVV10's, and its conduction-band bottom 0.11 eV above r²SCAN+rVV10's, whose gap is 1.03 eV with the supercell's settings. Unless it is said below, a deep level stays put while those edges move, so its depth changes by that edge's shift.", "With r²SCAN+rVV10, VASP also relaxed the states that are stable or nearly so in a larger supercell, of 96 atoms whose images lie 12.7 Å apart, and corrected them likewise. That changed their energies by +0.04 eV at +1, +0.07 eV at 0, +0.09 eV at −1, +0.12 eV at −2, +0.17 eV at −3 and +0.16 eV at −4. In that cell they and the perfect crystal were last relaxed with four k-points in place of one, which by itself changed their energies by up to 0.13 eV. But at +1 the run with four can't be used, as it didn't finish, moved the far atoms too or brought one of the defect's levels into a band. So the energy there is less sure, and takes that change from the nearest charge that has its own. The results include those changes, while the structures and the relaxation that follows a capture are the first cell's. Any other charge takes the change of the nearest one that was repeated. Counting from the valence-band top, the first cell alone gave (0/−1) at 0.38 eV; (−1/−2) at 0.77 eV; (−2/−3) at 1.21 eV.", "At a charge of −2, it has 4 S at 2.05 to 2.13 Å, where Mo had 6 S at 2.40 Å (of which 2 S are now 3.19 Å away), and lies 0.8 Å off the site, and one S atom has moved 0.7 Å towards the defect's site. At a charge of −1, with one unpaired electron and 66% of the atoms' spin on two Mo, it has 4 S at 2.05 to 2.21 Å, where Mo had 6 S at 2.40 Å (of which 2 S are now 3.16 to 3.20 Å away), and lies 0.8 Å off the site. At a charge of −3, with one unpaired electron and 68% of the atoms' spin on three Mo, it has 4 S at 2.06 to 2.15 Å, where Mo had 6 S at 2.40 Å (of which 2 S are now 3.07 to 3.10 Å away), and lies 0.7 Å off the site. At a charge of 0, with two unpaired electrons and 78% of the atoms' spin on four Mo, it has 4 S at 2.05 to 2.21 Å, where Mo had 6 S at 2.40 Å (of which 2 S are now 3.19 Å away), and lies 0.8 Å off the site. At a charge of +1, with one unpaired electron and 64% of the atoms' spin on two Mo, it has 3 S at 2.02 Å, where Mo had 6 S at 2.40 Å (of which 3 S are now 3.21 to 3.44 Å away), and lies 1.3 Å off the site.", "At a charge of −2 the defect can capture a hole from the valence-band top, which frees 0.81 eV. The atoms then move, by 1.1 amu^½ Å in mass-weighted distance, and give 0.07 eV to phonons, so the emission peaks at 0.74 eV. They relax too little within the cell for the phonons' energy to be told from noise, but by a classical estimate the band is 0.14 eV wide at half its height at 300 K. As it came, that energy is 27 meV, for a Huang–Rhys factor of 2.4, which is only for information. The two states' parabolas cross 2.1 eV up, which is the classical barrier to capture without light. Any error in HSE06's gap passes into these energies. With so little relaxation the barrier can't be told from noise either. In our tests of an earlier version of this method in GaN, emission peaks were 0.15 to 0.9 eV too low, or 4 to 26% of its gap.", "Each layer's mean position in its plane was held, since in a supercell one defect can make whole layers slide, as it couldn't in a large crystal. The spin isn't settled, since in the first supercell, with three unpaired electrons the charge of −1 lies only about 0.02 eV higher than with one; and with two unpaired electrons the charge of −2 lies only about 0.04 eV higher than with none. That near the conduction-band bottom, and at so high a charge, (−2/−3) may not lie in the gap at all, given the error of the correction for the cell's size. No sure result came of the search for a distortion that traps a hole at a charge of −2, so a lower state at a charge of −1 may have been missed.", "At a charge of +2, where it isn't stable, the last carriers may be the band's own, which only so small a cell holds near the defect. The size correction reaches 3.4 eV in the first supercell, so the energy at a charge of −3 and −4 is less sure. The level (+1/0) lies inside r²SCAN's own valence band, and would leave the gap if it moved with that edge to HSE06's. The level (+1/0) lies so near the valence-band top that the charge +1 may not be stable.", "The chemical potentials rest on energies at 0 K in r²SCAN+rVV10, by our DFT code, of the elements, the host and any competing phases, each relaxed within its symmetry and searched for lower magnetic states in small cells. Those phases were picked from lists of known and predicted crystals by earlier calculations and learned potentials' estimates, so one may have been missed. Unmeasured cells that seem to be only the host with a little of the guest weren't counted."], "on HSE06": ["Our DFT code then relaxed the perfect cell and ten of the defect's structures in HSE06, on the same lattice but without dispersion forces. The perfect cell's atoms moved by up to 0.02 Å, which gained 0.12 eV, and the defect's structures were given the same moves beforehand. The valence-band top and the gap of 1.30 eV are HSE06's by our DFT code for the crystal's own cell, whose atoms were relaxed likewise, but on a k-mesh and with its symmetry kept. That narrowed the gap by 0.13 eV.", "At each structure's end our DFT code searched for a lower electronic state, with the net spin free. The atoms were held in that search, so it can miss a state that is lower only once they have moved. For the states that count it found none more than 0.03 eV lower.", "At a charge of −2 the defect was also relaxed from the structure and spin that it has in DD-RSH-CAM, which gave the state that counts, whose gain on relaxing is from there.", "With r²SCAN+rVV10, VASP also relaxed the states that are stable or nearly so in a larger supercell, of 96 atoms whose images lie 12.7 Å apart, and corrected them likewise. That changed their energies by +0.04 eV at +1, +0.07 eV at 0, +0.09 eV at −1, +0.12 eV at −2, +0.17 eV at −3 and +0.16 eV at −4. In that cell they and the perfect crystal were last relaxed with four k-points in place of one, which by itself changed their energies by up to 0.13 eV. But at +1 the run with four can't be used, as it didn't finish, moved the far atoms too or brought one of the defect's levels into a band. So the energy there is less sure, and takes that change from the nearest charge that has its own. HSE06 wasn't run in that cell, and its energies at those charges are given the same changes. Any other charge takes the change of the nearest one that was repeated.", "As the Fermi level rises through the gap, the defect's charge goes from 0 to −1, then −2, then −3. (0/−1) lies 0.26 eV above the valence-band top and 1.03 eV below the conduction-band bottom. (−1/−2) lies 0.62 eV above the valence-band top and 0.68 eV below the conduction-band bottom. (−2/−3) lies 1.10 eV above the valence-band top and 0.20 eV below the conduction-band bottom. No positive state was found to be stable in the gap (though the crossing (+1/0) lies only 0.23 eV inside the valence band).", "Counting from the valence-band top, the study from r²SCAN+rVV10's energies, in HSE06's gap of 1.43 eV on r²SCAN's structure, has (+1/0) at 0.01 eV; (0/−1) at 0.40 eV; (−1/−2) at 0.81 eV; (−2/−3) at 1.26 eV.", "At a charge of −2, it has 4 S at 2.04 to 2.13 Å, where Mo had 6 S at 2.39 Å (of which 2 S are now 3.14 to 3.17 Å away), and lies 0.8 Å off the site. At a charge of −1, with one unpaired electron and 70% of the atoms' spin on four Mo, it has 4 S at 2.03 to 2.19 Å, where Mo had 6 S at 2.39 Å (of which 2 S are now 3.13 to 3.19 Å away), and lies 0.8 Å off the site. At a charge of −3, with one unpaired electron and 60% of the atoms' spin on three Mo, it has 4 S at 2.04 to 2.14 Å, where Mo had 6 S at 2.39 Å (of which 2 S are now 3.06 to 3.09 Å away), and lies 0.7 Å off the site. At a charge of 0, with two unpaired electrons and 72% of the atoms' spin on four Mo, it has 4 S at 2.04 to 2.20 Å, where Mo had 6 S at 2.39 Å (of which 2 S are now 3.18 Å away), and lies 0.8 Å off the site.", "The defect's own relaxation in HSE06 gained 0.02 eV at +2, 0.02 eV at +1, 0.02 eV at 0, 0.01 eV at −1, 0.01 eV at −2, 0.00 eV at −3 and 0.01 eV at −4.", "At a charge of −1 the defect can capture an electron from the conduction-band bottom, which frees 0.68 eV. The atoms then move, by 1.0 amu^½ Å in mass-weighted distance, and give 0.05 eV to phonons, so the emission peaks at 0.63 eV. They relax too little within the cell for the phonons' energy to be told from noise, but by a classical estimate the band is 0.12 eV wide at half its height at 300 K. As it came, that energy is 36 meV, for a Huang–Rhys factor of 1.5, which is only for information. The two states' parabolas cross 1.8 eV up, which is the classical barrier to capture without light. Any error in HSE06's gap passes into these energies. With so little relaxation the barrier can't be told from noise either. This hybrid's light, as it's calculated here, wasn't checked against measurement.", "Each layer's mean position in its plane was held, since in a supercell one defect can make whole layers slide, as it couldn't in a large crystal. That near the conduction-band bottom, and at so high a charge, (−2/−3) may not lie in the gap at all, given the error of the correction for the cell's size. No sure result came of the search for a distortion that traps a hole at a charge of −2, so a lower state at a charge of −1 may have been missed."], "on DD-RSH-CAM": ["Our DFT code then relaxed the perfect cell and ten of the defect's structures in DD-RSH-CAM, on the same lattice but without dispersion forces. The perfect cell's atoms moved by up to 0.02 Å, which gained 0.13 eV, and the defect's structures were given the same moves beforehand. The valence-band top and the gap of 1.32 eV are DD-RSH-CAM's by our DFT code for the crystal's own cell, whose atoms were relaxed likewise, but on a k-mesh and with its symmetry kept. That narrowed the gap by 0.13 eV. DD-RSH-CAM's share of exact exchange falls from 100% at short range to 8% at long range, which is the inverse of the crystal's electronic permittivity, and is half way between at 0.3 Å. Where a band edge is made of d levels whose shell isn't full, DD-RSH-CAM's gap can be far too wide: by 1 to 3 eV in the monoxides from MnO to NiO (Liu et al., 2020, J. Phys.: Condens. Matter 32, 015502). In our tests it is 0.7 eV too wide in TiO₂, whose shell is empty, and in LiCoO₂, whose cobalt has no moment, it is 6.5 eV where HSE06 gives 4.2.", "At each structure's end our DFT code searched for a lower electronic state, with the net spin free. The atoms were held in that search, so it can miss a state that is lower only once they have moved. At a charge of −2 the state that counts is that search's, with opposed moments and no net spin, and lies 0.06 eV below the state with no net spin from which the search began, which is part of its gain on relaxing.", "At a charge of −2 the defect was also relaxed from the structure and spin that it has in HSE06, which gave no clearly lower state that it holds tightly.", "With r²SCAN+rVV10, VASP also relaxed the states that are stable or nearly so in a larger supercell, of 96 atoms whose images lie 12.7 Å apart, and corrected them likewise. That changed their energies by +0.04 eV at +1, +0.07 eV at 0, +0.09 eV at −1, +0.12 eV at −2, +0.17 eV at −3 and +0.16 eV at −4. In that cell they and the perfect crystal were last relaxed with four k-points in place of one, which by itself changed their energies by up to 0.13 eV. But at +1 the run with four can't be used, as it didn't finish, moved the far atoms too or brought one of the defect's levels into a band. So the energy there is less sure, and takes that change from the nearest charge that has its own. DD-RSH-CAM wasn't run in that cell, and its energies at those charges are given the same changes. Any other charge takes the change of the nearest one that was repeated.", "As the Fermi level rises through the gap, the defect's charge goes from 0 to −1, then −2, then −3. (0/−1) lies 0.27 eV above the valence-band top and 1.05 eV below the conduction-band bottom. (−1/−2) lies 0.64 eV above the valence-band top and 0.68 eV below the conduction-band bottom. (−2/−3) lies 1.11 eV above the valence-band top and 0.21 eV below the conduction-band bottom. No positive state was found to be stable in the gap (though the crossing (+1/0) lies only 0.20 eV inside the valence band).", "Counting from the valence-band top, the study from r²SCAN+rVV10's energies, in HSE06's gap of 1.4 eV, has (+1/0) at 0.01 eV; (0/−1) at 0.40 eV; (−1/−2) at 0.81 eV; (−2/−3) at 1.26 eV. That puts (+1/0) 1.42 eV, (0/−1) 1.03 eV, (−1/−2) 0.62 eV and (−2/−3) 0.17 eV below HSE06's conduction-band bottom.", "At a charge of −2, it has 4 S at 2.04 to 2.13 Å, where Mo had 6 S at 2.39 Å (of which 2 S are now 3.14 to 3.17 Å away), and lies 0.8 Å off the site. At a charge of −1, with one unpaired electron and 73% of the atoms' spin on four Mo, it has 4 S at 2.04 to 2.19 Å, where Mo had 6 S at 2.39 Å (of which 2 S are now 3.14 to 3.19 Å away), and lies 0.8 Å off the site. At a charge of −3, with one unpaired electron and 73% of the atoms' spin on four Mo, it has 4 S at 2.05 to 2.14 Å, where Mo had 6 S at 2.39 Å (of which 2 S are now 3.05 to 3.09 Å away), and lies 0.7 Å off the site. At a charge of 0, with two unpaired electrons and 72% of the atoms' spin on four Mo, it has 4 S at 2.04 to 2.20 Å, where Mo had 6 S at 2.39 Å (of which 2 S are now 3.18 Å away), and lies 0.8 Å off the site.", "The defect's own relaxation in DD-RSH-CAM gained 0.01 eV at +2, 0.01 eV at +1, 0.01 eV at 0, 0.02 eV at −1, 0.07 eV at −2, 0.00 eV at −3 and 0.01 eV at −4.", "At a charge of −1 the defect can capture an electron from the conduction-band bottom, which frees 0.68 eV. The atoms then move, by 0.9 amu^½ Å in mass-weighted distance, and give 0.05 eV to phonons, so the emission peaks at 0.64 eV. They relax too little within the cell for the phonons' energy to be told from noise, but by a classical estimate the band is 0.12 eV wide at half its height at 300 K. As it came, that energy is 37 meV, for a Huang–Rhys factor of 1.3, which is only for information. The two states' parabolas cross 2.1 eV up, which is the classical barrier to capture without light. Any error in DD-RSH-CAM's gap passes into these energies. With so little relaxation the barrier can't be told from noise either. This hybrid's light, as it's calculated here, wasn't checked against measurement.", "Each layer's mean position in its plane was held, since in a supercell one defect can make whole layers slide, as it couldn't in a large crystal. That near the conduction-band bottom, and at so high a charge, (−2/−3) may not lie in the gap at all, given the error of the correction for the cell's size. No sure result came of the search for a distortion that traps a hole at a charge of −2, so a lower state at a charge of −1 may have been missed."]}, "run_times": ["HSE06 single point, with a search for lower states, in our DFT code (48 atoms): 139 s on 8 vCPUs (AMD EPYC).", "HSE06 relaxation, with a search for lower states, in our DFT code, 11 runs (48 atoms): 68 to 1,960 s each on 8 vCPUs (AMD EPYC, Intel Xeon).", "HSE06 band edges of the host in our DFT code (3 atoms): 7 s on 16 vCPUs (AMD EPYC).", "HSE06 relaxation of the host's own cell in our DFT code (3 atoms): 12 s on 8 vCPUs (AMD EPYC).", "HSE06 band edges of the host in our DFT code (3 atoms): 26 s on 8 vCPUs (Intel Xeon).", "DD-RSH-CAM single point, with a search for lower states, in our DFT code (48 atoms): 165 s on 8 vCPUs (AMD EPYC).", "DD-RSH-CAM relaxation, with a search for lower states, in our DFT code, 11 runs (48 atoms): 103 to 1,921 s each on 8 vCPUs (AMD EPYC, Intel Xeon).", "DD-RSH-CAM band edges of the host in our DFT code (3 atoms): 7 s on 16 vCPUs (AMD EPYC).", "DD-RSH-CAM relaxation of the host's own cell in our DFT code (3 atoms): 15 s on 8 vCPUs (Intel Xeon).", "DD-RSH-CAM band edges of the host in our DFT code (3 atoms): 17 s on 8 vCPUs (Intel Xeon).", "HSE06 single point, with a search for lower states, in our DFT code (48 atoms): 17 s on one H100.", "DD-RSH-CAM single point, with a search for lower states, in our DFT code (48 atoms): 23 s on one H100.", "HSE06 single point of a reference in our DFT code, 2 runs (1 to 2 atoms): 11 to 12 s each on 8 vCPUs (AMD EPYC).", "r²SCAN+rVV10 single point, with a search for lower states, in our DFT code, 6 runs (48 atoms): 67 to 244 s each on 8 vCPUs (AMD EPYC, Intel Xeon).", "r²SCAN+rVV10 single point of a reference in our DFT code, 2 runs (1 to 2 atoms): 4 s each on 8 vCPUs (AMD EPYC).", "G₀W₀ of the host in our DFT code (3 atoms): 116 s on 16 vCPUs (Intel Xeon).", "G₀W₀ of a doped supercell in our DFT code (48 atoms): 119 s on 16 vCPUs (Intel Xeon)."]}